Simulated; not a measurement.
{"formula": "CaTaF7", "space_group": "P2_1/m", "property": "electronic permittivity and Born charges", "method": {"name": "HSE06 perturbation theory, with the ions held, on the structure from r²SCAN", "program": "dft", "known_error": "In our tests of HSE06 on 19 crystals without moments, the electronic permittivity was typically 2% from the measured one, and at worst 35% too low."}, "notes": ["The indices and the reflectance, at normal incidence, hold well below the gap and above the vibrations, and the polarisability is by Clausius and Mossotti's relation. A single permittivity is a mean over directions, and the single index and the reflectance follow from the mean electronic permittivity. The principal indices are listed lowest first, and the birefringence is their spread.", "Tensors have x along a and y in the plane of a and b, and a Born tensor is that of the atom at its site's listed position, with a row for each direction of the field. An element's sites are numbered in the structure's order.", "The structure's stability wasn't tested in HSE06.", "The values leave out spin–orbit coupling.", "The remaining notes are on the crystal's structure and ground state.", "The gap of a halide in r²SCAN is typically 25 to 35% too narrow, by our tests."], "caution": "The crystal's structure or ground state is in some doubt; see the notes after the results.", "values": {"electronic_permittivity": 2.36, "refractive_index": 1.53, "principal_refractive_indices": [1.525, 1.528, 1.551], "birefringence": 0.026, "reflectance_below_the_gap": 0.045, "electronic_polarisability_Å3_per_formula_unit": 8.07, "electronic_permittivity_tensor": [[2.35, 0, 0.03], [0, 2.33, 0], [0.03, 0, 2.4]], "born_charges_e": [{"site": "Ca", "mean": 2.69, "tensor": [[2.67, 0, -0.04], [0, 2.62, 0], [0.08, 0, 2.78]]}, {"site": "Ta", "mean": 5.13, "tensor": [[5.07, 0, 0.18], [0, 4.99, 0], [0.07, 0, 5.33]]}, {"site": "F1", "mean": -1.08, "tensor": [[-1.39, 0, 0.59], [0, -0.59, 0], [0.67, 0, -1.27]]}, {"site": "F2", "mean": -1.13, "tensor": [[-1.05, 0, 0.53], [0, -0.67, 0], [0.52, 0, -1.67]]}, {"site": "F3", "mean": -1.15, "tensor": [[-0.97, 0, -0.61], [0, -0.65, 0], [-0.6, 0, -1.84]]}, {"site": "F4", "mean": -1.14, "tensor": [[-1.17, -0.45, -0.38], [-0.46, -1.23, -0.29], [-0.36, -0.24, -1.03]]}, {"site": "F5", "mean": -1.08, "tensor": [[-0.99, -0.64, 0.06], [-0.66, -1.63, 0.06], [-0.01, -0.05, -0.63]]}]}, "structure": {"cell": {"a": 4.758, "b": 7.04, "c": 6.505, "beta": 94.57}, "sites": [["Ca", "2e", 0.028, 0.25, 0.3208], ["Ta", "2e", 0.4762, 0.25, 0.7805], ["F", "2e", 0.1734, 0.25, 0.9576], ["F", "2e", 0.6041, 0.25, 0.4982], ["F", "2e", 0.6684, 0.25, 0.0602], ["F", "4f", 0.1942, 0.0753, 0.6316], ["F", "4f", 0.3125, 0.5184, 0.2159]], "relaxed_in": "r²SCAN", "starting_structure": "a guess, made by putting other elements into another crystal's structure, and relaxing or resizing it with learned potentials"}, "ground_state": {"method": "r²SCAN", "program": "dft", "energy_above_hull_meV_per_atom": 14, "magnetic_order": "none"}, "notes_on_the_results": {"notes": ["The remaining notes are on the crystal's structure and ground state.", "The crystal lies 14 meV per atom above another structure of this formula, one from the Materials Project in space group P2_1/c."]}, "run_times": {"this_property": ["HSE06 single point (18 atoms, 12 k-points): 6 s on 16 vCPUs (Intel Xeon).", "HSE06 DFPT permittivity and Born charges with their ground state (18 atoms, 12 k-points, further k-points of its own for the field's response): 27 s on 16 vCPUs (AMD EPYC).", "Together these used 8.8 vCPU-minutes."]}}